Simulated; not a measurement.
{"material": "amorphous SiO₂/largely crystalline HfO₂ with an oxide layer of Cs", "family": "dipole layers between amorphous silica and largely crystalline hafnia", "design": {"dopant": "Cs", "codopant": null, "share": 50}, "added_cations_1e14_per_cm2": {"Cs": 7.26}, "method": "Learned potentials made this structure. NEP89 quenched the two films, and PET-MAD relaxed them, and then, with every mass set to 25 u, melted the middle of the stack at 5000 K, held it at 3200 K for 4.5 ps, cooled it to 1400 K in 9 ps and then to 100 K, and relaxed it. r²SCAN at 500 eV (PAW, Γ point, dipole correction) then relaxed it for up to 12 steps, towards 0.12 eV/Å. Atoms tagged 0 stayed where the potentials put them, and those tagged 2 moved as one body. The undoped stacks' and crystalline oxides' values were calculated beforehand in the DFT code, with the same PAW files. A threshold shift is the vacuum step of a blank, which is the same stack with a layer of HfO₂, less this stack's.", "check_against_measurements": "This method missed its check: for six elements, differences between mean shifts were 0.32 V off, where 0.25 was allowed and predicting no change gives 0.44. That supports a large change's direction, and not its size. The other quantities are unchecked. No measured shift was compared for Cs.", "limits": "There is no silicon channel, gate metal or fixed charge, and the layer was put at the interface by hand. The potentials have no explicit long-range electrostatics. PET-MAD's energies favour large dipoles more than r²SCAN's do, so it probably exaggerates differences between layers. The slab's free faces can set its gap. The melt's height is fixed by an assumed volume for each oxide, which the added thickness mostly repeats.", "note": "This is one small glass. Its step scatters from glass to glass by 0.6 to 1.2 V, depending on the layer, so only the mean of many is a prediction. A state's shares are as the DFT code divides it among the atoms, and another division would give other shares.", "zero_of_the_shifts": "The blank only adds HfO₂ to HfO₂, which should shift nothing, yet its vacuum step lies 0.26 ± 0.05 V from that of the stack with no layer, for an unknown cause. So the zero of these shifts is unsure by about that much, and those from the blank were mostly more negative than the measured ones.", "threshold_shift_of_all_cells_V": {"mean": -2.41, "standard_error": 0.131, "cells": 118, "mean_from_the_stack_with_no_layer": -2.133}, "r2SCAN": {"vacuum_step_hafnia_less_silica_eV": 0.083, "slab_gap_eV": 3.955, "highest_filled_state_shares": {"Si": 0.0, "O": 0.94, "Hf": 0.05, "Cs": 0.01}, "lowest_empty_state_shares": {"Si": 0.19, "O": 0.63, "Hf": 0.01, "Cs": 0.17}, "threshold_shift_V": -1.556, "largest_force_left_eV_per_angstrom": 0.223, "dopants": {"Cs": {"effective_coordination_number": 5.59, "oxygen_bond_angstrom": 3.132, "share_of_its_oxygens_on_Si": 0.57, "share_of_its_oxygens_on_Hf": 0.43}}, "Si_O_Si_bridges": 46, "oxygens_on_one_Si": 4, "O_O_bonds": 0}, "structure_from_the_learned_potentials": {"cell_angstrom": [10.5, 10.5, 30.0], "elements": "Si Si O O O O O Si O O Si O O O Si O O O Si O O Si Si O O O O Si O O O O Si O Si O Si O Si O O O O O Si O Si Si Si O O Si Si O O O O O O Si O O O O O Si O Si Si O Si O O O O Hf O Hf Hf Hf O O O O O O Hf Hf Hf O O O Hf Hf Hf O O O O O Hf O O O O Hf Hf O O Hf O Hf O O O Hf Hf O O O Hf Hf O O Hf O Hf Hf O Hf O Hf O O O O O O O O O O O O Cs O Cs O Cs O Cs O Cs Cs Cs Cs", "tags": "000111010100000011001001000110110001111011011111100000000101101100010110222122122112112112122112112122221111222212121212121111222122111111112222111111111111", "positions_angstrom": [[7.484, 8.54, 5.977], [7.099, 0.85, 5.965], [1.597, 6.34, 5.634], [5.714, 0.478, 11.792], [4.661, 3.842, 14.482], [8.39, 0.134, 11.262], [4.735, 9.194, 8.643], [1.502, 7.985, 10.869], [6.748, 2.186, 5.099], [0.443, 0.785, 10.72], [2.865, 2.581, 6.102], [6.34, 3.605, 7.209], [8.898, 7.745, 6.023], [1.711, 3.65, 5.665], [1.023, 4.974, 6.276], [5.766, 0.5, 6.865], [3.124, 5.07, 12.673], [9.941, 3.064, 11.179], [5.43, 6.338, 5.74], [4.28, 2.982, 5.462], [6.881, 2.469, 10.65], [6.027, 9.98, 8.115], [9.657, 0.68, 7.795], [8.454, 5.178, 12.16], [5.428, 6.012, 7.355], [2.886, 7.628, 7.591], [1.308, 4.886, 7.878], [4.263, 3.917, 12.969], [1.513, 6.632, 9.978], [9.919, 5.189, 6.084], [6.72, 0.206, 9.344], [9.922, 5.183, 9.879], [6.574, 5.019, 7.992], [10.076, 2.051, 8.59], [5.82, 3.424, 5.668], [1.785, 2.915, 9.903], [6.934, 0.846, 10.799], [3.849, 2.434, 12.364], [1.785, 5.951, 13.073], [6.456, 7.503, 5.311], [3.682, 1.104, 10.129], [1.952, 7.473, 12.334], [7.07, 8.876, 7.525], [1.594, 6.2, 14.614], [5.845, 3.737, 10.52], [6.574, 4.862, 9.584], [9.769, 4.684, 11.473], [4.039, 0.901, 11.776], [9.818, 10.164, 10.517], [3.097, 2.569, 7.701], [2.08, 8.963, 5.505], [1.762, 10.338, 6.336], [2.645, 7.499, 5.987], [8.332, 1.097, 6.985], [2.472, 10.2, 7.779], [7.482, 9.965, 5.165], [10.321, 6.966, 8.035], [2.562, 8.87, 10.024], [4.007, 6.961, 5.297], [0.567, 5.849, 8.968], [3.31, 10.301, 12.603], [2.395, 1.121, 5.581], [9.47, 10.017, 8.929], [4.464, 3.488, 9.699], [0.201, 0.15, 6.665], [9.241, 6.435, 6.914], [7.943, 5.784, 7.605], [0.311, 2.278, 10.07], [3.154, 8.936, 8.513], [0.008, 8.749, 11.006], [3.251, 2.472, 9.329], [5.884, 4.93, 5.013], [5.6, 4.172, 22.971], [5.603, 7.672, 22.964], [8.128, 0.679, 23.165], [0.592, 7.565, 20.737], [8.125, 7.677, 23.162], [4.344, 0.672, 24.548], [5.394, 1.758, 17.703], [9.594, 4.174, 24.56], [2.874, 7.669, 23.155], [4.298, 9.281, 20.848], [1.241, 2.343, 21.216], [0.353, 0.685, 22.967], [9.051, 0.92, 19.858], [1.541, 0.61, 19.198], [4.345, 4.17, 24.554], [5.975, 9.006, 17.2], [5.337, 0.688, 20.894], [5.634, 2.424, 24.928], [6.109, 3.794, 19.235], [0.35, 4.172, 22.977], [9.594, 7.675, 24.549], [7.761, 2.511, 19.455], [0.383, 4.415, 20.683], [3.194, 2.418, 24.983], [1.616, 9.493, 21.321], [1.607, 4.029, 19.18], [0.386, 9.427, 24.911], [4.362, 6.049, 20.351], [1.762, 9.423, 23.444], [0.352, 7.671, 22.966], [2.878, 0.675, 23.158], [3.195, 9.42, 24.969], [9.24, 3.647, 19.87], [0.283, 0.497, 20.815], [5.3, 4.376, 20.891], [5.402, 0.305, 16.433], [8.444, 5.93, 24.982], [9.597, 0.676, 24.552], [5.605, 0.682, 22.969], [1.758, 2.422, 23.457], [4.106, 0.77, 19.196], [5.633, 9.423, 24.916], [7.267, 2.471, 17.464], [7.01, 5.925, 23.453], [2.676, 2.374, 19.453], [8.125, 4.176, 23.174], [4.094, 2.636, 20.894], [3.195, 5.925, 24.98], [5.543, 7.57, 20.833], [7.012, 9.427, 23.452], [6.751, 2.31, 21.315], [9.926, 6.138, 20.134], [8.003, 9.609, 19.542], [6.714, 5.911, 21.364], [4.343, 7.67, 24.543], [1.758, 5.92, 23.456], [8.447, 9.426, 24.98], [2.92, 9.458, 19.375], [0.384, 5.927, 24.928], [7.01, 2.426, 23.459], [6.526, 0.664, 19.22], [9.69, 9.084, 20.482], [6.815, 9.558, 21.316], [1.632, 5.921, 21.418], [6.506, 8.068, 19.158], [1.665, 7.942, 19.125], [7.996, 9.362, 17.581], [4.045, 8.781, 17.904], [8.446, 2.425, 24.987], [5.634, 5.924, 24.92], [0.386, 2.422, 24.931], [2.874, 4.171, 23.171], [1.928, 3.21, 15.391], [3.672, 2.796, 17.705], [7.401, 2.973, 14.284], [0.58, 5.168, 12.314], [2.621, 9.335, 15.235], [6.104, 7.826, 15.743], [4.982, 7.716, 12.995], [5.524, 4.37, 11.964], [8.062, 5.799, 18.074], [7.762, 7.382, 10.344], [8.905, 7.86, 14.837], [3.375, 5.907, 17.504]]}, "structure_after_r2SCAN": {"cell_angstrom": [10.5, 10.5, 30.0], "elements": "Si Si O O O O O Si O O Si O O O Si O O O Si O O Si Si O O O O Si O O O O Si O Si O Si O Si O O O O O Si O Si Si Si O O Si Si O O O O O O Si O O O O O Si O Si Si O Si O O O O Hf O Hf Hf Hf O O O O O O Hf Hf Hf O O O Hf Hf Hf O O O O O Hf O O O O Hf Hf O O Hf O Hf O O O Hf Hf O O O Hf Hf O O Hf O Hf Hf O Hf O Hf O O O O O O O O O O O O Cs O Cs O Cs O Cs O Cs Cs Cs Cs", "tags": "000111010100000011001001000110110001111011011111100000000101101100010110222122122112112112122112112122221111222212121212121111222122111111112222111111111111", "positions_angstrom": [[7.484, 8.54, 5.977], [7.099, 0.85, 5.965], [1.597, 6.34, 5.634], [5.748, 0.448, 11.755], [4.608, 3.893, 14.436], [8.417, 0.129, 11.23], [4.735, 9.194, 8.643], [1.503, 7.944, 10.863], [6.748, 2.186, 5.099], [0.476, 0.736, 10.682], [2.865, 2.581, 6.102], [6.34, 3.605, 7.209], [8.898, 7.745, 6.023], [1.711, 3.65, 5.665], [1.023, 4.974, 6.276], [5.766, 0.5, 6.865], [3.05, 4.951, 12.513], [9.964, 3.01, 11.165], [5.43, 6.338, 5.74], [4.28, 2.982, 5.462], [6.898, 2.463, 10.628], [6.027, 9.98, 8.115], [9.657, 0.68, 7.795], [8.365, 5.045, 12.025], [5.428, 6.012, 7.355], [2.886, 7.628, 7.591], [1.308, 4.886, 7.878], [4.217, 3.868, 12.925], [1.509, 6.595, 9.968], [9.919, 5.189, 6.084], [6.74, 0.216, 9.32], [9.902, 5.131, 9.823], [6.574, 5.019, 7.992], [10.076, 2.051, 8.59], [5.82, 3.424, 5.668], [1.81, 2.882, 9.904], [6.962, 0.84, 10.777], [3.892, 2.352, 12.343], [1.767, 5.849, 12.998], [6.456, 7.503, 5.311], [3.73, 1.076, 10.068], [1.922, 7.4, 12.318], [7.07, 8.876, 7.525], [1.617, 6.04, 14.549], [5.855, 3.728, 10.512], [6.573, 4.861, 9.577], [9.73, 4.626, 11.402], [4.079, 0.842, 11.707], [9.834, 10.13, 10.49], [3.097, 2.569, 7.701], [2.08, 8.963, 5.505], [1.762, 10.338, 6.336], [2.645, 7.499, 5.987], [8.332, 1.097, 6.985], [2.472, 10.2, 7.779], [7.482, 9.965, 5.165], [10.321, 6.966, 8.035], [2.542, 8.84, 10.007], [4.007, 6.961, 5.297], [0.552, 5.837, 8.96], [3.34, 10.214, 12.485], [2.395, 1.121, 5.581], [9.478, 10.0, 8.905], [4.483, 3.476, 9.678], [0.201, 0.15, 6.665], [9.241, 6.435, 6.914], [7.943, 5.784, 7.605], [0.341, 2.239, 10.059], [3.154, 8.936, 8.513], [0.004, 8.711, 10.99], [3.274, 2.459, 9.32], [5.884, 4.93, 5.013], [6.492, 4.064, 22.463], [6.495, 7.565, 22.456], [9.02, 0.571, 22.657], [1.485, 7.452, 20.235], [9.017, 7.569, 22.654], [5.236, 0.564, 24.04], [6.281, 1.756, 17.313], [10.486, 4.067, 24.052], [3.766, 7.561, 22.647], [5.204, 9.139, 20.321], [2.112, 2.235, 20.709], [1.245, 0.577, 22.458], [9.954, 0.817, 19.359], [2.426, 0.504, 18.684], [5.237, 4.062, 24.045], [6.856, 8.986, 16.737], [6.256, 0.551, 20.409], [6.526, 2.316, 24.42], [6.887, 3.55, 18.677], [1.241, 4.065, 22.469], [10.486, 7.568, 24.041], [8.698, 2.396, 18.932], [1.255, 4.324, 20.193], [4.086, 2.31, 24.474], [2.52, 9.394, 20.81], [2.504, 3.944, 18.709], [1.277, 9.319, 24.403], [5.281, 5.906, 19.816], [2.654, 9.315, 22.936], [1.244, 7.563, 22.458], [3.77, 0.568, 22.649], [4.087, 9.312, 24.461], [10.174, 3.568, 19.214], [1.176, 0.375, 20.317], [6.212, 4.232, 20.385], [6.318, 0.333, 15.981], [9.336, 5.823, 24.473], [10.489, 0.568, 24.043], [6.496, 0.575, 22.461], [2.65, 2.315, 22.948], [4.999, 0.692, 18.77], [6.525, 9.316, 24.407], [8.227, 2.392, 16.963], [7.902, 5.817, 22.945], [3.559, 2.27, 19.026], [9.017, 4.068, 22.666], [4.96, 2.564, 20.46], [4.087, 5.817, 24.471], [6.438, 7.429, 20.328], [7.904, 9.319, 22.944], [7.656, 2.242, 20.796], [10.81, 6.04, 19.613], [8.905, 9.514, 19.05], [7.622, 5.786, 20.838], [5.234, 7.562, 24.035], [2.649, 5.812, 22.948], [9.338, 9.318, 24.472], [3.807, 9.352, 18.878], [1.276, 5.819, 24.419], [7.902, 2.318, 22.95], [7.427, 0.56, 18.724], [10.594, 8.987, 19.981], [7.713, 9.452, 20.812], [2.517, 5.811, 20.904], [7.366, 7.988, 18.644], [2.585, 7.823, 18.641], [8.906, 9.311, 17.099], [4.886, 8.78, 17.333], [9.338, 2.317, 24.479], [6.525, 5.816, 24.412], [1.278, 2.314, 24.422], [3.766, 4.064, 22.663], [1.618, 3.566, 15.948], [4.465, 2.62, 17.226], [7.524, 3.034, 14.006], [0.482, 5.176, 12.269], [3.445, 10.874, 15.331], [7.014, 7.762, 15.341], [4.876, 7.644, 13.382], [5.497, 4.344, 11.945], [8.914, 5.736, 17.498], [7.613, 7.361, 10.591], [9.937, 8.205, 14.564], [4.34, 5.832, 16.936]]}, "run_times": ["melt and quench of 2 cells with the learned potential PET-MAD, 64 runs (156 atoms): 2,062 to 5,764 s each on 4 vCPUs (AMD EPYC, Intel Xeon).", "r²SCAN relaxation, 125 runs (156 atoms): 145 to 1,074 s each on 16 vCPUs (AMD EPYC, Intel Xeon).", "HSE06 single point, 4 runs (156 atoms): 440 to 993 s each on 16 vCPUs (AMD EPYC, Intel Xeon)."]}